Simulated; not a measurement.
{"formula": "CePdZn", "space_group": "P-62m", "property": "electric field gradients and quadrupole couplings", "method": {"name": "r²SCAN", "program": "our DFT code", "known_error": "In our tests on 74 crystals, none a known magnet or with a U, 83 quadrupole couplings lay typically 10% from the measured ones, but small ones can be far off, and in four salts with nearly degenerate d orbitals Fe's Mössbauer splittings were mostly 1.6 to 3 times too large."}, "notes": ["The gradients are for atoms at rest. Vzz is the tensor's principal value of largest size. A coupling is the size of eQVzz/h, for the isotope's tabulated quadrupole moment Q (Stone, IAEA, INDC(NDS)-0833, 2021). A site's number counts its element's sites in the structure's order.", "Spin–orbit coupling is left out, which can move the gradients at and beside Ce. In our tests it moved some heavy elements' by next to nothing, and Bi's in Bi₂Se₃ by over half.", "The remaining notes are on the crystal's structure and ground state.", "A real form can lie above another if it is made at high pressure or temperature. DFT can also misrank two forms, as r²SCAN puts rutile above anatase, and hcp Co above bcc.", "r²SCAN leaves the 4f electron of trivalent Ce at the Fermi level, which can make an insulator a metal. A partly filled 4f shell has several states in r²SCAN, and a calculation can end in one that is up to 0.1 eV per atom above the lowest.", "r²SCAN can give a metal moments that are too large, or that the real one lacks, and can choose the wrong order."], "caution": "Some of these results are doubtful; see the notes after them.", "values": {"sites": {"Ce": {"Vzz_1e21_V_per_m2": null}, "Pd1": {"Vzz_1e21_V_per_m2": -0.74, "asymmetry": 0.13, "isotope": "105Pd", "quadrupole_coupling_size_MHz": 11.8, "highest_NQR_line_MHz": 3.53}, "Pd2": {"Vzz_1e21_V_per_m2": 13.2, "asymmetry": 0.02, "isotope": "105Pd", "quadrupole_coupling_size_MHz": 211, "highest_NQR_line_MHz": 63.2}, "Zn": {"Vzz_1e21_V_per_m2": 1.98, "asymmetry": 0.47, "Vzz_axis": "at right angles to c", "isotope": "67Zn", "quadrupole_coupling_size_MHz": 5.84, "highest_NQR_line_MHz": 1.69}}}, "structure": {"cell": {"a": 7.375, "c": 4.006}, "sites": [["Ce", "3f", 0.4124, 0, 0], ["Pd", "1a", 0, 0, 0], ["Pd", "2d", "1/3", "2/3", 0.5], ["Zn", "3g", 0.7641, 0, 0.5]], "relaxed_in": "r²SCAN", "starting_structure": "a calculated one from the Materials Project"}, "ground_state": {"method": "r²SCAN", "program": "our DFT code", "energy_above_hull_meV_per_atom": 14, "magnetic_order": "antiferromagnetic", "kind_of_order_is_decided_in_this_method": false}, "notes_on_the_results": {"notes": ["In 10²¹ V/m², Vzz comes out as +5.76 (asymmetry 0.02) at Ce. That isn't given as a value, since the f shell may be partly filled, and this calculation can't be relied on for which of its orbitals are filled.", "The gradient at Pd1 and Pd2 is what is left of large parts that cancel. In our repeats of gradients over 0.3 × 10²¹ V/m² that passed our other checks, our DFT code's and VASP's sizes differed by over a quarter at 3 of 36 sites of Pd and 12 of 55 of Pt.", "At Pd1 and Pd2, a coarser mesh of k-points may change the gradient by up to a quarter, or by 0.04 × 10²¹ V/m² where it is small.", "The gradients are those of the magnetic state, whose order, uneven filling of the orbitals or slight distortion can give a site a gradient or an asymmetry that the structure's symmetry forbids. Where it makes a site's atoms differ, the largest is given. Vzz runs from +1.91 to +1.98 at Zn and from +5.53 to +5.76 at Ce. An NQR line leaves out the hyperfine field of that order, which would split it.", "The remaining notes are on the crystal's structure and ground state.", "The crystal lies 14 meV per atom above another structure of this formula, one from the Materials Project in space group Pnma.", "The magnetic order is undecided, since the lowest states are too close to rank with confidence."]}, "run_times": {"this_property": ["Our DFT code, r²SCAN single point with electric field gradients, with its SCF unconverged (18 atoms, 480 k-points, spin-polarised): 16 min on 16 vCPUs (AMD EPYC).", "Our DFT code, r²SCAN single point with electric field gradients (18 atoms, 480 k-points, spin-polarised): 27 min on 32 vCPUs (AMD EPYC).", "Our DFT code, r²SCAN single point with electric field gradients (18 atoms, 224 k-points, spin-polarised): 46 min on 16 vCPUs (AMD EPYC).", "Together these used 31 vCPU-hours."]}}